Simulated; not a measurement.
{"formula": "CeB2O4Cl", "space_group": "P-1", "property": "band gap", "method": {"name": "HSE06, without phonons or spin–orbit coupling", "program": "dft", "known_error": "We have no test on such magnets, and in our tests on 44 magnetic insulators of 3d metals HSE06 missed the measured gap by 0.7 eV on average."}, "notes": ["The least direct gap is taken within one spin.", "Coordinates of k are in the reciprocal axes of the conventional cell.", "The remaining notes are on the crystal's structure and ground state.", "r²SCAN+U can choose the wrong magnetic order, or give one to a crystal that really has none."], "caution": "The crystal's structure or ground state is in some doubt; see the notes after the results.", "structure": {"cell": {"a": 4.221, "b": 6.601, "c": 8.135, "alpha": 82.23, "beta": 89.12, "gamma": 72.21}, "sites": [["Ce", "2i", 0.2067, 0.0366, 0.2205], ["B", "2i", 0.1691, 0.348, 0.8529], ["B", "2i", 0.4336, 0.4396, 0.1932], ["O", "2i", 0.0956, 0.466, 0.1766], ["O", "2i", 0.1621, 0.1528, 0.9211], ["O", "2i", 0.3689, 0.7615, 0.792], ["O", "2i", 0.4815, 0.3722, 0.8185], ["Cl", "2i", 0.1471, 0.2013, 0.5436]], "relaxed_in": "r²SCAN+U (U = 1 eV on Ce)", "starting_structure": "a measured one from the Crystallography Open Database"}, "values": {"band_gap_eV": 4.6, "gap_type": "indirect, but nearly direct", "valence_top_at": "zone-boundary point k = (0, 0.5, 0)", "conduction_bottom_at": "Γ", "least_direct_gap_eV": 4.61, "least_direct_gap_at": "Γ", "sizes_of_the_largest_moments_within_atomic_spheres_μB": {"Ce": 0.94}}, "ground_state": {"method": "r²SCAN+U", "program": "dft", "energy_above_hull_meV_per_atom": 0, "band_gap_eV": 1.96, "magnetic_order": "ferromagnetic", "kind_of_order_is_decided_in_this_method": false}, "notes_on_the_results": {"notes": ["Both edges belong to the majority spin.", "The remaining notes are on the crystal's structure and ground state.", "The magnetic order is undecided, since the lowest states are too close to rank with confidence.", "The gap depends on the order: in r²SCAN+U and on the same k-points, another state, with opposed spins and no net moment, has a gap that is 0.06 eV wider."]}, "run_times": {"this_property": ["HSE06 single point with band energies (16 atoms, 40 k-points, bands at 6 k-points, spin-polarised): 8.3 min on 16 vCPUs (AMD EPYC)."]}}